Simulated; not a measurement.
{"material": "amorphous HfTiO₄ on InAs", "family": "amorphous insulators on silicon, germanium and other cubic channels", "design": {"channel": "InAs", "host": "Ti", "guest": "Hf", "share": 0.5, "nitrogen": 0}, "what": "one cell of amorphous HfTiO₄", "formula": "Hf17Ti17O68", "method": "Quenched from the melt with the learned potential PET-MAD, which also gave the vibrations, and relaxed with its cell in r²SCAN (our DFT code). The gap with vibrations is from one snapshot, so its difference from the gap at rest is noisy. A gap is at Γ. It passes over one filled level for every 20 anions, and up to as many empty ones that are spread over fewer than ten atoms. The optical permittivity is from r²SCAN in VASP.", "check_against_measurements": {"summary": "This method failed its check, against internal photoemission from one group on 12 channels and photoemission from seven groups on silicon. Between channels, a change in the insulator's conduction edge over the channel's valence edge was 0.68 eV off (root mean square), where 0.5 was allowed and predicting no change gives 0.70. A change of insulator was 0.69 eV off for electrons, against 0.64, and 0.87 for holes, against 0.92. Without silica, both were about twice as far off as predicting no change. Against internal photoemission, the conduction edges of insulators other than silica lay 0.5 eV too low on silicon, on average, and 0.5 eV too high on germanium. Barriers for holes were 0.7 eV too high on average, and Al₂O₃'s and HfO₂'s on silicon 0.9 to 2.3 eV too high. Nine of the alloy channels weren't compared, SiGe among them. The channel's gap, which the barrier for electrons subtracts, is unchecked, as are the density, the permittivity and the bonds.", "properties": {}}, "caveats": ["By our own rule, a cell is partly crystallised if its cations' strongest Bragg peak is over half a perfect crystal's. Glassy ones have 0.15 to 0.4 of it, and some lie between.", "The hybrid's gaps of these glasses can miss those of real films by about 2 eV either way. Silica's is 9.9 eV against a measured 8.9 (Afanas'ev and Stesmans, 2000)."], "quench_ps": 14.1, "partly_crystallised": false, "density_g_cm3": 6.22, "optical_permittivity_zz": 4.417, "gap_ev": {"r2scan": 3.61, "hse06": 4.833, "dielectric_dependent_pbe0": 5.371, "dielectric_dependent_pbe0_with_vibrations": 5.045}, "cations": {"Hf": {"anions_around": 6.412, "median_bond_angstrom": 2.124}, "Ti": {"anions_around": 5.294, "median_bond_angstrom": 1.903}}, "largest_force_left_ev_angstrom": 0.055, "structure_from_learned_potential": {"lattice_angstrom": [[10.966, 0.0, 0.0], [0.0, 10.966, 0.0], [0.0, 0.0, 10.966]], "sites_fractional": [["O", 0.0055, 0.8922, 0.7978], ["Hf", 0.1527, 0.0666, 0.5855], ["Hf", 0.0722, 0.7714, 0.6466], ["O", 0.9822, 0.9229, 0.2868], ["Hf", 0.4963, 0.2318, 0.6514], ["O", 0.4249, 0.3387, 0.3297], ["O", 0.4996, 0.0229, 0.6841], ["Hf", 0.8347, 0.2841, 0.1619], ["O", 0.3631, 0.5632, 0.1736], ["O", 0.7359, 0.4319, 0.8498], ["Ti", 0.8571, 0.909, 0.1709], ["O", 0.6065, 0.6397, 0.6427], ["O", 0.2351, 0.2621, 0.9544], ["O", 0.3196, 0.0173, 0.5015], ["O", 0.5523, 0.8512, 0.8825], ["Ti", 0.9353, 0.5923, 0.1592], ["O", 0.8065, 0.094, 0.4518], ["O", 0.0085, 0.3066, 0.1108], ["Ti", 0.5891, 0.0092, 0.8316], ["O", 0.3628, 0.5695, 0.7081], ["O", 0.7713, 0.9047, 0.0135], ["Hf", 0.3818, 0.1547, 0.3508], ["O", 0.5166, 0.8012, 0.3328], ["O", 0.7636, 0.6936, 0.8571], ["O", 0.4721, 0.3825, 0.0195], ["O", 0.7219, 0.2852, 0.017], ["O", 0.0213, 0.9563, 0.0288], ["O", 0.5226, 0.1892, 0.4691], ["O", 0.3209, 0.0813, 0.8382], ["O", 0.8752, 0.7435, 0.1481], ["Ti", 0.1741, 0.3475, 0.5407], ["Ti", 0.3446, 0.6114, 0.5516], ["Ti", 0.8828, 0.9748, 0.8878], ["O", 0.6364, 0.193, 0.7755], ["O", 0.7458, 0.9711, 0.7928], ["O", 0.1744, 0.7732, 0.189], ["O", 0.0259, 0.9457, 0.5477], ["Ti", 0.1042, 0.2731, 0.2604], ["O", 0.9459, 0.2857, 0.3273], ["Hf", 0.1235, 0.4064, 0.0043], ["O", 0.8155, 0.4751, 0.1242], ["O", 0.1153, 0.1135, 0.7594], ["O", 0.2715, 0.5201, 0.9431], ["O", 0.4895, 0.5764, 0.42], ["O", 0.4018, 0.3228, 0.7879], ["Ti", 0.3667, 0.134, 0.0034], ["Hf", 0.1716, 0.9534, 0.8814], ["O", 0.0508, 0.6238, 0.7407], ["O", 0.2288, 0.7902, 0.9215], ["Ti", 0.7777, 0.2624, 0.8375], ["Hf", 0.5839, 0.3941, 0.4102], ["O", 0.0107, 0.4288, 0.5322], ["Ti", 0.6998, 0.5757, 0.7554], ["Ti", 0.4025, 0.4827, 0.8445], ["O", 0.6906, 0.2591, 0.2934], ["Hf", 0.6091, 0.7376, 0.4927], ["O", 0.3076, 0.9761, 0.2797], ["O", 0.9835, 0.3974, 0.8927], ["Ti", 0.6999, 0.0925, 0.3089], ["Ti", 0.3793, 0.9221, 0.6209], ["O", 0.2091, 0.7024, 0.5471], ["O", 0.5509, 0.5551, 0.8767], ["O", 0.2251, 0.9043, 0.6941], ["O", 0.1526, 0.3685, 0.7154], ["Ti", 0.6711, 0.7723, 0.9639], ["Hf", 0.1372, 0.9478, 0.1792], ["O", 0.769, 0.4061, 0.457], ["O", 0.27, 0.4677, 0.499], ["Hf", 0.9825, 0.4588, 0.7257], ["O", 0.265, 0.0048, 0.0444], ["Ti", 0.444, 0.9066, 0.227], ["Hf", 0.5161, 0.6392, 0.2312], ["O", 0.5378, 0.0453, 0.2688], ["Hf", 0.6433, 0.4591, 0.0219], ["Hf", 0.873, 0.5654, 0.463], ["Hf", 0.8795, 0.262, 0.5028], ["O", 0.8321, 0.5484, 0.6532], ["O", 0.7256, 0.6422, 0.3886], ["O", 0.9401, 0.7354, 0.5169], ["O", 0.0797, 0.5786, 0.0692], ["Hf", 0.8716, 0.9045, 0.4523], ["O", 0.5774, 0.4635, 0.2143], ["O", 0.7208, 0.8667, 0.5395], ["Ti", 0.3914, 0.3857, 0.1706], ["O", 0.9731, 0.5604, 0.3114], ["O", 0.4225, 0.7815, 0.1187], ["O", 0.2942, 0.2153, 0.6169], ["O", 0.1201, 0.1234, 0.2237], ["Hf", 0.252, 0.6798, 0.0616], ["O", 0.4345, 0.7827, 0.562], ["O", 0.8597, 0.2935, 0.6891], ["O", 0.8812, 0.1377, 0.896], ["O", 0.3764, 0.1992, 0.1625], ["O", 0.52, 0.0794, 0.9739], ["O", 0.2189, 0.248, 0.3958], ["O", 0.6327, 0.6548, 0.082], ["Ti", 0.2369, 0.2305, 0.7877], ["O", 0.7503, 0.9095, 0.2981], ["O", 0.2173, 0.3803, 0.1747], ["O", 0.0472, 0.2009, 0.5381], ["O", 0.8101, 0.0949, 0.1803], ["O", 0.5559, 0.3867, 0.591]]}, "structure_after_r2scan": {"lattice_angstrom": [[10.814, -0.158, 0.001], [-0.158, 10.975, 0.281], [0.001, 0.281, 11.112]], "sites_fractional": [["O", 0.9747, 0.8877, 0.8193], ["Hf", 0.1368, 0.0739, 0.6065], ["Hf", 0.07, 0.7773, 0.6746], ["O", 0.9909, 0.9281, 0.2973], ["Hf", 0.4805, 0.2141, 0.6428], ["O", 0.4365, 0.3158, 0.3265], ["O", 0.4597, 0.9881, 0.6851], ["Hf", 0.8413, 0.2804, 0.1561], ["O", 0.3651, 0.5546, 0.1758], ["O", 0.7475, 0.4386, 0.83], ["Ti", 0.8664, 0.9078, 0.1697], ["O", 0.5691, 0.6238, 0.6134], ["O", 0.2455, 0.2688, 0.9505], ["O", 0.2723, 0.007, 0.4942], ["O", 0.505, 0.831, 0.8768], ["Ti", 0.9403, 0.5917, 0.1624], ["O", 0.8086, 0.0919, 0.4545], ["O", 0.022, 0.2773, 0.1144], ["Ti", 0.5262, 0.9946, 0.838], ["O", 0.364, 0.6102, 0.7547], ["O", 0.758, 0.8862, 0.0261], ["Hf", 0.3889, 0.125, 0.3396], ["O", 0.5506, 0.7993, 0.2875], ["O", 0.7434, 0.708, 0.8167], ["O", 0.4755, 0.3869, 0.0049], ["O", 0.7258, 0.2868, 0.007], ["O", 0.0056, 0.958, 0.0529], ["O", 0.4875, 0.1338, 0.4863], ["O", 0.3913, 0.1252, 0.8401], ["O", 0.8882, 0.7451, 0.1623], ["Ti", 0.1769, 0.3768, 0.5482], ["Ti", 0.3725, 0.6317, 0.6007], ["Ti", 0.845, 0.9673, 0.893], ["O", 0.6215, 0.1798, 0.7723], ["O", 0.6952, 0.9489, 0.8213], ["O", 0.1716, 0.7795, 0.1859], ["O", 0.0033, 0.9508, 0.5773], ["Ti", 0.116, 0.2724, 0.2691], ["O", 0.9505, 0.2802, 0.3238], ["Hf", 0.1236, 0.4002, 0.0045], ["O", 0.823, 0.4718, 0.1203], ["O", 0.1303, 0.1167, 0.7863], ["O", 0.2706, 0.5217, 0.9546], ["O", 0.5604, 0.5753, 0.3779], ["O", 0.4, 0.3522, 0.7614], ["Ti", 0.365, 0.1324, 0.0072], ["Hf", 0.1343, 0.95, 0.8977], ["O", 0.0329, 0.6221, 0.7594], ["O", 0.2059, 0.7923, 0.9299], ["Ti", 0.7617, 0.2566, 0.8264], ["Hf", 0.6043, 0.3965, 0.3857], ["O", 0.0202, 0.4508, 0.5515], ["Ti", 0.6845, 0.5796, 0.7309], ["Ti", 0.4033, 0.4787, 0.8611], ["O", 0.7041, 0.2578, 0.2946], ["Hf", 0.6147, 0.7428, 0.4626], ["O", 0.3352, 0.9559, 0.2528], ["O", 0.9755, 0.3882, 0.9031], ["Ti", 0.7132, 0.0832, 0.3112], ["Ti", 0.3422, 0.8971, 0.599], ["O", 0.2367, 0.7429, 0.599], ["O", 0.5611, 0.5514, 0.863], ["O", 0.207, 0.9215, 0.7172], ["O", 0.1428, 0.3745, 0.7341], ["Ti", 0.6536, 0.7768, 0.9291], ["Hf", 0.1449, 0.9525, 0.1971], ["O", 0.7857, 0.4202, 0.4418], ["O", 0.2967, 0.4975, 0.5445], ["Hf", 0.9596, 0.4577, 0.7375], ["O", 0.2322, 0.0285, 0.0358], ["Ti", 0.4726, 0.9131, 0.1794], ["Hf", 0.5268, 0.638, 0.2015], ["O", 0.548, 0.047, 0.2744], ["Hf", 0.6555, 0.4586, 0.0062], ["Hf", 0.8992, 0.5739, 0.4624], ["Hf", 0.8756, 0.2595, 0.4944], ["O", 0.8207, 0.5567, 0.6387], ["O", 0.785, 0.6994, 0.3995], ["O", 0.9808, 0.733, 0.5245], ["O", 0.0808, 0.5685, 0.0736], ["Hf", 0.8754, 0.8809, 0.4581], ["O", 0.5807, 0.4539, 0.189], ["O", 0.7194, 0.8595, 0.5474], ["Ti", 0.4038, 0.3792, 0.1678], ["O", 0.9887, 0.5509, 0.3086], ["O", 0.4205, 0.7734, 0.1028], ["O", 0.2816, 0.2222, 0.6148], ["O", 0.1855, 0.1236, 0.2855], ["Hf", 0.2478, 0.6788, 0.0665], ["O", 0.4403, 0.7927, 0.5191], ["O", 0.8486, 0.2928, 0.6815], ["O", 0.8588, 0.1276, 0.8832], ["O", 0.3983, 0.2001, 0.1499], ["O", 0.492, 0.0141, 0.0224], ["O", 0.1915, 0.3434, 0.3952], ["O", 0.643, 0.6522, 0.0546], ["Ti", 0.2414, 0.2531, 0.7866], ["O", 0.7592, 0.9162, 0.3029], ["O", 0.2274, 0.3657, 0.1655], ["O", 0.0447, 0.2152, 0.5458], ["O", 0.8151, 0.0955, 0.1739], ["O", 0.5655, 0.35, 0.5567]]}, "run_times": ["r²SCAN and HSE06 on the channel's crystal in our DFT code (8 atoms): 52 s on 16 vCPUs (AMD EPYC).", "melt, quench and vibrations of the glass with PET-MAD, 6 runs (102 atoms): 2,140 to 2,190 s each on 4 vCPUs (AMD EPYC).", "r²SCAN relaxation of the glass in our DFT code, 6 runs (102 atoms): 198 to 529 s each on 16 vCPUs (AMD EPYC, Intel Xeon).", "levels of the glass in our DFT code, once with HSE06 and twice with dielectric-dependent PBE0, 6 runs (102 atoms): 435 to 1,007 s each on 16 vCPUs (AMD EPYC, Intel Xeon).", "melt and quench of the insulator on the channel with PET-MAD, 10 runs (250 atoms): 838 to 1,617 s each on 16 vCPUs (AMD EPYC, Intel Xeon).", "r²SCAN relaxation of the stack in our DFT code, 10 runs (250 atoms): 435 to 1,362 s each on 16 vCPUs (AMD EPYC, Intel Xeon)."]}